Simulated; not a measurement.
{"formula": "Ti6Co5Rh", "space_group": "Immm", "property": "plasma frequency and Fermi velocity", "method": {"name": "r²SCAN", "program": "The DFT code and BoltzTraP2 26.3.1", "known_error": "In our tests on 28 metals, its plasma frequencies missed the measured ones by 13% in the median and were mostly too high, most of all in the magnets Fe and FeSn, at 1.7 and 2.6 times the measured."}, "notes": ["BoltzTraP2 interpolated the bands from 4232 irreducible k-points. The sums over the Fermi surface are at 300 K, without spin–orbit coupling. The plasma frequency is Drude's, unscreened. All electrons are taken to have one mean free path λ, which isn't calculated. Correlations that make electrons heavier are left out.", "These are the figures of the magnetic order that is given, and can change much with that order.", "The remaining notes are on the crystal's structure and ground state.", "r²SCAN puts the magnetic metals Cr, Fe and Co too low in energy beside many of their compounds, so one that has been made can seem unstable, most of all where that element is among its competing phases.", "r²SCAN can give a metal moments that are too large, or that the real one lacks, and can choose the wrong order."], "structure": {"cell": {"a": 4.252, "b": 6.018, "c": 12.769}, "sites": [["Ti", "4g", 0, 0.2435, 0], ["Ti", "8l", 0, 0.2532, 0.3306], ["Co", "2b", 0, 0.5, 0.5], ["Co", "4i", 0, 0, 0.1659], ["Co", "4j", 0.5, 0, 0.3341], ["Rh", "2c", 0.5, 0.5, 0]], "relaxed_in": "r²SCAN", "starting_structure": "a calculated one from the Alexandria database"}, "values": {"plasma_frequency_eV": 3.69, "rms_fermi_velocity_1e5_m_per_s": 3.37, "resistivity_times_mean_free_path_1e-16_ohm_m2": 12.9, "lowest_plasma_frequency_eV": 3.52, "highest_plasma_frequency_eV": 3.85, "resistivity_times_mean_free_path_along_best_axis_1e-16_ohm_m2": 11.6, "resistivity_times_mean_free_path_along_worst_axis_1e-16_ohm_m2": 14.5, "spin_polarisation_of_current_percent": 30}, "ground_state": {"method": "r²SCAN", "program": "dft", "energy_above_hull_meV_per_atom": 1, "magnetic_order": "ferromagnetic"}, "notes_on_the_results": {"notes": ["The plasma frequency is 3.85 eV along b, 3.70 along a and 3.52 along c, with a root mean square of 3.69.", "The resistivity times λ is 11.6 × 10⁻¹⁶ Ω m² along b, 13.1 along a and 14.5 along c, with a harmonic mean of 12.9.", "The mean plasma frequency is 2.98 eV for the majority spin and 2.18 eV for the minority spin, which add in squares. In these sums the two spins have 0.52 and 0.11 states per eV and atom, with root-mean-square velocities of 3.00 and 4.70 × 10⁵ m/s. With one relaxation time, the current's spin polarisation is 30%, in favour of the majority spin."]}, "run_times": {"this_property": ["r²SCAN single point with band energies, 22 runs (12 atoms, 540 k-points, spin-polarised): from 18 s (bands at 93 k-points) to 51 s (bands at 320 k-points) on 16 vCPUs (AMD EPYC), summing to 13 min.", "BoltzTraP2, band interpolation and Boltzmann transport, 4 runs (12 atoms): from 6 s (15 bands, 93 irreducible k-points) to 19 s (16 bands, 1,455 irreducible k-points) on 4 vCPUs (AMD EPYC), summing to 40 s.", "BoltzTraP2, band interpolation and Boltzmann transport (12 atoms, 17 bands, 4,232 irreducible k-points): 55 s on 32 vCPUs (AMD EPYC).", "Together these used 4.0 vCPU-hours."]}}